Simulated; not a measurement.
{"formula": "SrSeO4", "space_group": "P2_1/c", "property": "Seebeck coefficient against doping and temperature", "of": {"carriers": "holes"}, "method": {"name": "Boltzmann equation at a constant relaxation time, on HSE06's bands with spin–orbit coupling, as our own script fitted them to its levels and r²SCAN's", "program": "The DFT code and BoltzTraP2 26.3.1", "known_error": "In our only tests with gaps over 1 eV in r²SCAN, on three oxides and TiCoSb, whose gaps reach 2.2 eV, it fell short of all 14 measured coefficients, typically by a third."}, "notes": ["BoltzTraP2 interpolated the bands from 123 k-points that symmetry leaves distinct, and misses further points near the edges by about 2 meV.", "Each mass is that of one parabolic band with as many holes and the same conductivity or Seebeck coefficient.", "The values without an axis are for grains of all orientations side by side. In so low a symmetry the axes are the conductivity's principal ones, which are found anew at each doping and temperature.", "While one sign of carrier conducts, the coefficient depends on how the relaxation time changes with energy, and not on its length. The second set of values has scattering in proportion to the density of states, which in doped crystals missed measurements by more, nearly always falling short, and sometimes had the wrong sign.", "Doping only moves the Fermi level in the static crystal's bands, which is crude at 10²¹ per cm³. Phonon drag and polarons are left out, and whether the crystal can be so doped or so heated isn't calculated.", "The remaining notes are on the crystal's structure and ground state.", "The gap in r²SCAN is typically 20 to 30% too narrow, by our tests."], "caution": "Some of these results are doubtful; see the notes after them.", "values": {"net_doping_per_cm3": [1e+18, 1e+19, 1e+20, 1e+21], "seebeck_coefficient_microvolt_per_K": {"300 K": [765, 567, 369, 173], "600 K": [823, 624, 426, 228], "900 K": [860, 661, 463, 265]}, "seebeck_coefficient_with_scattering_by_density_of_states_microvolt_per_K": {"300 K": [718, 520, 324, 141], "600 K": [797, 599, 400, 205], "900 K": [841, 643, 444, 248]}, "seebeck_coefficient_by_axis_microvolt_per_K": {"best conducting": {"300 K": [751, 553, 354, 156], "600 K": [834, 636, 438, 238], "900 K": [864, 666, 467, 268]}, "second": {"300 K": [787, 588, 390, 193], "600 K": [807, 609, 410, 212], "900 K": [848, 650, 452, 254]}, "third": {"300 K": [756, 557, 360, 167], "600 K": [830, 631, 433, 238], "900 K": [872, 674, 476, 279]}}, "conductivity_over_relaxation_time_1e18_per_ohm_m_s": {"300 K": [0.0029, 0.029, 0.29, 2.6], "600 K": [0.0018, 0.018, 0.18, 1.7], "900 K": [0.0013, 0.013, 0.13, 1.2]}, "conductivity_over_relaxation_time_by_axis_1e18_per_ohm_m_s": {"best conducting": {"300 K": [0.0039, 0.039, 0.39, 3.3], "600 K": [0.0023, 0.023, 0.23, 2.2], "900 K": [0.0018, 0.018, 0.17, 1.7]}, "second": {"300 K": [0.0032, 0.032, 0.32, 3.1], "600 K": [0.0022, 0.022, 0.22, 2.0], "900 K": [0.0015, 0.015, 0.15, 1.4]}, "third": {"300 K": [0.0015, 0.015, 0.15, 1.3], "600 K": [0.00096, 0.0096, 0.095, 0.89], "900 K": [0.00073, 0.0073, 0.072, 0.69]}}, "fermi_level_below_the_valence_band_top_eV": {"300 K": [-0.17, -0.12, -0.05, 0.01], "600 K": [-0.41, -0.29, -0.17, -0.04], "900 K": [-0.65, -0.47, -0.3, -0.11]}, "conductivity_mass_in_electron_masses": {"300 K": [9.7, 9.7, 9.8, 11], "600 K": [15, 15, 16, 17], "900 K": [21, 21, 22, 23]}, "seebeck_mass_in_electron_masses": {"300 K": [8.2, 8.2, 8.1, 7.5], "600 K": [6.4, 6.4, 6.4, 6.1], "900 K": [5.7, 5.7, 5.7, 5.5]}, "highest_power_factor_over_relaxation_time_1e10_W_per_m_K2_s": {"300 K": 7.8, "600 K": 8.8, "900 K": 8.8}, "doping_at_that_power_factor_per_cm3": {"300 K": 9e+20, "600 K": 1e+21, "900 K": 1e+21}, "seebeck_coefficient_at_that_power_factor_microvolt_per_K": {"300 K": 186, "600 K": 228, "900 K": 265}, "gap_of_these_bands_eV": 5.97}, "structure": {"cell": {"a": 6.871, "b": 7.355, "c": 8.665, "beta": 127.03}, "sites": [["Sr", "4e", 0.1787, 0.1567, 0.2795], ["Se", "4e", 0.3085, 0.665, 0.1935], ["O", "4e", 0.1165, 0.6621, 0.6148], ["O", "4e", 0.1913, 0.5047, 0.2469], ["O", "4e", 0.3287, 0.6099, 0.0194], ["O", "4e", 0.4108, 0.2152, 0.1241]], "relaxed_in": "r²SCAN", "starting_structure": "a measured one from the Crystallography Open Database"}, "ground_state": {"method": "r²SCAN", "program": "dft", "energy_above_hull_meV_per_atom": 0, "magnetic_order": "none"}, "notes_on_the_results": {"notes": ["The holes are so heavy that they may hop rather than move in bands, which the calculation assumes.", "The bands are r²SCAN's, corrected by a fit to HSE06's own levels at 36 k-points. Near the edges the fit misses a point that is left out of it by about 2 meV, on average.", "The bands have a gap of 5.97 eV, against a gap of 4.68 eV in r²SCAN with spin–orbit coupling.", "Within 0.3 eV of their top, the valence bands have maxima at the zone-boundary point k = (0.5, 0, 0) (one valley), at the zone-boundary point k = (0.5, 0.5, 0) (one valley, 0.17 eV lower), at a point near k = (0.15, 0.5, −0.38) (2 valleys, 0.18 eV lower), at a point near k = (0.3, 0, −0.58) (2 valleys, 0.26 eV lower) and further off at other points. Here k is in the reciprocal axes of the conventional cell. Valleys with a barrier of under 15 meV between them count as one.", "The highest power factor is sought among the dopings of 10¹⁷ to 10²¹ per cm³ that give the coefficient the carriers' own sign, and leave the Fermi level within 0.5 eV of the gap. At 600 and 900 K it is still rising at one of those limits."]}, "run_times": {"this_property": ["r²SCAN+SOC single point with band energies, 7 runs (24 atoms, 36 k-points): from 17 s (bands at 4 k-points) to 64 s (bands at 45 k-points) on 16 vCPUs (AMD EPYC), summing to 4.0 min.", "Gaussian-process model of a hybrid's correction to the bands, 3 runs: 2 s each on 4 vCPUs (AMD EPYC), summing to 6 s.", "HSE06+SOC single point with band energies, 4 runs (24 atoms, 12 k-points, light settings): from 73 s (bands at 6 k-points) to 81 s (bands at 9 k-points) on 32 vCPUs (AMD EPYC), summing to 5.1 min.", "BoltzTraP2, band interpolation and Boltzmann transport (24 atoms, 19 bands, 123 irreducible k-points): 11 s on 4 vCPUs (AMD EPYC).", "BoltzTraP2, band interpolation and search for valleys (24 atoms, 19 bands, 123 irreducible k-points): 5 s on 4 vCPUs (AMD EPYC).", "Together these used 3.8 vCPU-hours."]}}